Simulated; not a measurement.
{"formula": "Li3Y3USe8", "space_group": "R-3m", "property": "altermagnetism and spin splitting", "method": {"name": "r²SCAN+rVV10", "program": "dft", "known_error": "Its classing of a given order agreed with a second analysis for all 137 antiferromagnets in our tests, and r²SCAN overstated the largest splitting by 40% in the one metal that we set against photoemission (Yang et al., arXiv:2405.12575)."}, "notes": ["The remaining notes are on the crystal's structure and ground state.", "A partly filled 5f shell has several states in r²SCAN, and a calculation can end in one that is up to 0.1 eV per atom above the lowest, with another gap and another ranking of the magnetic orders.", "The moments on uranium are the spins alone, without the orbital moment, which opposes the spin and is usually as large or larger. The real moments on uranium, and their order, may be quite different, or they may vanish.", "r²SCAN puts the filled 5f levels of uranium too high and the empty ones too low, so the real gap may be much wider than r²SCAN's.", "With spin–orbit coupling a gap in r²SCAN+rVV10 is usually too narrow, so it needn't be nearer the real one than the gap without.", "r²SCAN+rVV10 can choose the wrong magnetic order, or give one to a crystal that really has none."], "caution": "Some of these results are doubtful; see the notes after them.", "values": {"is_altermagnet": true, "largest_spin_moment_within_a_sphere_μB": 1.98, "wave_type": "d", "mean_splitting_in_the_top_1_eV_of_filled_states_eV": 0.021, "mean_splitting_in_the_bottom_1_eV_of_empty_states_eV": 0.015, "largest_splitting_in_those_filled_states_eV": 0.064, "is_clearly_below_other_sorts_of_order": false, "best_other_order_less_best_altermagnet_meV_per_magnetic_atom": -1.0}, "structure": {"cell": {"a": 8.155, "c": 19.202}, "sites": [["Li", "9d", 0.5, 0, 0.5], ["Y", "9e", 0.5, 0, 0], ["U", "3a", 0, 0, 0], ["Se", "6c", 0, 0, 0.2487], ["Se", "18h", 0.1657, 0.8343, 0.0835]], "relaxed_in": "r²SCAN+rVV10", "starting_structure": "a calculated one from the Alexandria database"}, "ground_state": {"method": "r²SCAN+rVV10", "program": "dft", "energy_above_hull_meV_per_atom": 22, "magnetic_order": "antiferromagnetic"}, "notes_on_the_results": {"notes": ["These values belong to the calculated collinear order, which may well not be the real one, and another order would have others. With no atom moved, an order that alternates from cell to cell lies 1 meV per U lower than the order that the search found.", "In the calculated order, spins are opposed in 1/3 of the U–U pairs at 7.95 Å and in 2/3 at 8.15 Å. The real crystal's pattern can be another.", "It is an altermagnet, of d-wave type. No translation or inversion takes one spin's atoms to the other's, but a twofold rotation does. So the two spins' bands are split, with a sign that changes across two surfaces through Γ. Of the orders that were searched, the best that isn't an altermagnet lies 28 meV per U higher. An order that alternates from cell to cell is no altermagnet. For each of the 5 distinct ways to double the cell, the one that is most like this order was also run, with no atom moved from this order's own relaxed structure. The lowest of those, which alternates across the (015) planes, lies 1 meV per U lower. The energy that is given for the best other order counts the lowest of the doubled cells too.", "The splittings leave out spin–orbit coupling, and are between each band and the same band of the other spin at its k-point. A mean splitting is over a mesh of 251 k-points that is skewed to keep off the planes where symmetry allows no splitting. The largest splitting found in the top 1 eV of the filled states is 0.064 eV, between −0.10 and −0.03 eV from the valence top. Bands are paired in order of energy, which understates a splitting where they cross.", "The remaining notes are on the crystal's structure and ground state.", "A distortion to a lower symmetry shifts atoms by up to 0.02 Å, which is averaged out in the structure that is given.", "The ground state's band edges weren't searched for again with spin–orbit coupling, so its gap with that may be too wide."]}, "run_times": {"this_property": ["r²SCAN+rVV10 single point with band energies (30 atoms, 60 k-points, bands at 125 k-points, spin-polarised): 5.3 min on 16 vCPUs (Intel Xeon).", "r²SCAN+rVV10 single point, 6 runs (spin-polarised): from 42 s (30 atoms, 32 k-points) to 4.9 min (60 atoms, 16 k-points) on 16 vCPUs, summing to 21 min.", "Together these used 6.9 vCPU-hours."]}}